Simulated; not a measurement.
{"formula": "La6Fe2Zn", "space_group": "Immm", "property": "orbital make-up of the electronic states", "method": {"name": "r²SCAN, with Löwdin's projections of the states", "program": "our DFT code", "known_error": "In our tests on 61 crystals, our DFT code and VASP agreed within 0.05 eV on a centre and 1 point on a share nine times in ten, but another choice of orbitals often changes a share by 10 to 60% of itself, and typically moves a centre by 0.1 eV, or by 0.3 for an early metal's d and 0.7 for a metal's p."}, "notes": ["Our DFT code projects the states on free atoms' orbitals, made orthogonal by Löwdin's method, and our own script averages over energy, so counts and shares are approximate.", "A shell's centre is the mean energy of the middle 80% of its filled states, over all its element's atoms, and its marks are the means around their 10% and 90% points. Its count includes its share of the bonds, so a formally empty shell has one too.", "In our tests against measurement (in arXiv:1505.05245 and arXiv:2007.11150), r²SCAN put the d states of Zn and Cd 1.6 to 3.2 eV too high.", "Energies are from the Fermi level, and states are counted down to −12 eV, or −17 for La 5d and Zn 3d. A shell may have gaps between its marks, so its centre is a mean and needn't be a level. Weight in a distant band can pull a mark far out, and the centre too.", "Densities of states are of both spins, and are converged to about 5%, except beside narrow peaks and in dips. Those at the Fermi level are averaged over about 0.1 eV, so beside a steep edge they take in its tail.", "The rest of the states lies in shells that aren't named, such as most elements' outer s, or in no orbital, as between the atoms. Most metals' empty p shells aren't projected on, so their neighbours' counts and shares take in part of that weight.", "The d shell of La is wide enough to take in part of the neighbours' states, so its weight in the filled states and at the Fermi level can be too high.", "The f shell of La is empty in the free atom, so its count is mixed in from other states, and its weight in the filled states and at the Fermi level depends much on the projection.", "The remaining notes are on the crystal's structure and ground state.", "r²SCAN puts the magnetic metals Cr, Fe and Co too low in energy beside many of their compounds, so one that has been made can seem unstable, most of all where that element is among its competing phases.", "r²SCAN can give a metal moments that are too large, or that the real one lacks, and can choose the wrong order."], "structure": {"cell": {"a": 10.033, "b": 9.974, "c": 10.542}, "sites": [["La", "8l", 0, 0.3025, 0.2362], ["La", "8m", 0.1955, 0, 0.1829], ["La", "8n", 0.2769, 0.3191, 0], ["Fe", "4g", 0, 0.1229, 0], ["Fe", "4i", 0, 0, 0.3921], ["Zn", "2b", 0, 0.5, 0.5], ["Zn", "2d", 0.5, 0, 0.5]], "relaxed_in": "r²SCAN", "starting_structure": "a calculated one from the Alexandria database"}, "values": {"filled_shells": {"La 5d": {"electrons_per_atom": 2.4, "centre_eV": -1.27, "lower_mark_eV": -3.2, "upper_mark_eV": -0.3}, "La 4f": {"electrons_per_atom": 0.1, "centre_eV": -0.9, "lower_mark_eV": -2.7, "upper_mark_eV": -0.2}, "Fe 3d": {"electrons_per_atom": 6.7, "centre_eV": -2.34, "lower_mark_eV": -3.5, "upper_mark_eV": -0.7}, "Zn 3d": {"electrons_per_atom": 9.9, "centre_eV": -7.05, "lower_mark_eV": -7.3, "upper_mark_eV": -6.8}}, "states_at_the_fermi_level_per_eV_per_atom": 0.82, "mean_states_per_eV_per_atom_in_ranges_from_the_fermi_level": {"−1.5 to 0 eV": 1.23, "−0.3 to 0 eV": 0.97, "0 to 0.3 eV": 0.87, "0 to 1.5 eV": 1.52}, "shares_at_the_fermi_level_percent": {"La 5d": 59, "Fe 3d": 16, "La 4f": 7, "the rest": 17}, "states_at_the_fermi_level_per_eV_per_atom_of_its_element": {"La 5d": 0.72, "La 4f": 0.092, "Fe 3d": 0.6, "Zn 3d": 0.01}}, "ground_state": {"method": "r²SCAN", "program": "our DFT code", "energy_above_hull_meV_per_atom": 102, "magnetic_order": "ferrimagnetic"}, "notes_on_the_results": {"notes": ["Within 1.5 eV of the Fermi level the density of states, per eV and atom and averaged over about 0.1 eV, is highest (2.13) at +1.45 eV. Within 1.5 eV of the Fermi level it is lowest (0.82) at +0.05 eV."]}, "run_times": {"this_property": ["Our DFT code, r²SCAN single point with density of states (18 atoms, 5×5×5 k-mesh, 10×10×10 k-mesh for the density of states, spin-polarised): 10 min on 16 vCPUs (AMD EPYC)."]}}